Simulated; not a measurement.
{"film": "amorphous InGaZnO₄ (cooled at 270 K/ps)", "defect": "one added H", "method": "Plane-wave PAW DFT in VASP 6.6.1, with the potentials In_d, Ga_d_GW, Zn, O and H, at 450 eV, in a periodic amorphous cell of about 72 metal atoms, made self-consistent at the one k-point (¼, ¼, ¼). Each run begins with a rough one in PBEsol, which in a charged cell gives a BRMIX warning, as it starts from neutral atoms. Every run is a single point at a structure that r²SCAN relaxed in our DFT code, in a cell that a learned potential had quenched. A defect's structure is a minimum from a search about one site. It needn't be the lowest there, nor its charge the stable one. The cell has one defect for about 100 O, and a uniform background cancels any charge. Its O are matched to the perfect film's by the least movement, which also names any vacant site, and a distance from the defect is from the nearest of that site and its H. r²SCAN and LAK are meta-GGAs, and HSE06 is a screened hybrid. A quadrupole coupling, as NMR sees it, is C_Q = eQV_zz/h, where V_zz is the largest principal value in size of the electric field gradient at the nucleus, with the atoms at rest and no spin. η is that tensor's asymmetry, from 0 to 1, and near 1 the sign of C_Q means little. Q is 2.85783 for ²H, −25.58 for ¹⁷O, 772 for ¹¹⁵In, 107 for ⁷¹Ga and 122 for ⁶⁷Zn, in mb (Pyykkö, Mol. Phys. 116, 1328, 2018), the last good to 8%. The cores are frozen, so their polarisation is left out. The atoms described are any H, any hydroxyl's O, the nearest metal to any H on metal and, where electrons are trapped, the nearby metal or pair of metals whose spheres gain most s electrons in r²SCAN. Beside an H, those must also match the metals that hold the electrons in our DFT code. If that leaves no O or no metal, the most changed one is added, which is that within 4 Å whose 1s level the defect moves most, up or down. In, Ga and Zn count as bonded to O within 2.65, 2.35 and 2.5 Å, and to H within 2.45, 2.2 and 2.25, and H to O within 1.3.", "film's_making": "The film is modelled by 8 cubic, periodic and stoichiometric cells of 168 atoms, with no surface and no hydrogen of their own. A learned potential cooled each from a melt, at 270 K/ps from 1,900 to 700 K, at no pressure. r²SCAN relaxed the cells to zero pressure, though a cube keeps a shear stress of about 1 GPa, and aged them: it put a vacancy (neutral, and +2) or a proton at each O, or a hydride beside each metal atom, relaxed, undid that and relaxed again, and kept any form that was over 0.04 eV lower with no O–O or metal–metal bond. A wider search can still find lower ones. A sputtered or ALD film isn't made so, and its structure may differ.", "known_errors": "Against PySCF's r²SCAN with all electrons in 11 small molecules, the gradients at In, Ga and Zn were on average 10 to 12% too small with the usual potentials, and 2 to 4% with semicore ones, which free the next s and p shells. With either they were about 4% too small at O, and 3% too large at H. In four cells of amorphous InGaZnO₄, semicore potentials raised In's by 10%, Ga's by 9% and Zn's by 4%. No value here is corrected for that. In five defects' cells with the usual potentials, a cutoff of 600 eV or four k-points moved an element's in r²SCAN by under 1% on average. No larger cell was tried, and no second code has repeated a film.", "lab_check": "Against seven measured couplings of Zn, Ga and O in crystalline oxides and hydroxides, r²SCAN's median miss was 20%, which misses our bar of 15%, LAK's 20% and HSE06's 18%. r²SCAN's were 20 to 26% too small at three Ga, 43% at the one Zn, and up to 17% too large at three O. With semicore potentials, which we tried afterwards, its median miss was 18%. We found none at In or H, or in a film.", "series": "Quadrupole couplings: added H atoms in amorphous InGaZnO₄ (cooled at 270 K/ps)", "cell": {"name": "cell 8, site 156", "atoms_with_no_defect": "In24 Ga24 Zn24 O96", "side_Å": 12.96, "film's_density_g/cm³": 5.75}, "charge": "+1", "hydrogen_is": "a hydroxyl", "atoms_within_4_Å_of_the_defect_or_described_below,_by_their_numbers_in_this_cell,_xyz_in_Å": "H 168: 0.00 0.00 0.00; O 140: 0.18 -0.44 -0.84; Ga 35: 1.21 0.71 -2.01; Zn 67: -1.55 -0.95 -1.70; Ga 45: 2.13 -1.60 -0.50; O 165: 1.47 -1.97 1.18; O 106: -1.75 -0.99 2.01; O 160: 2.70 0.13 -1.09; O 127: -2.76 0.97 0.05; O 142: 1.30 2.58 1.10; O 110: 0.52 2.37 -2.07; Ga 36: -3.22 -0.66 0.88; O 166: -2.81 -1.85 -0.55; In 5: -0.79 0.29 3.33; O 156: -1.52 0.32 -3.12; Zn 53: 0.98 3.40 -0.55; O 84: 1.56 -2.83 -1.77; O 146: -1.39 2.18 2.65; Ga 33: -0.92 -2.58 2.66; Zn 64: 2.26 -1.41 2.84; O 103: 1.13 0.15 -3.73; Zn 56: -2.78 2.44 1.40", "nuclei": [{"nucleus": "²H of atom 168", "is": "a hydroxyl's H", "neighbours_(and_how_many_O_each_metal_has)": "nearest O at 0.968 and 2.73 Å; its O has Ga at 1.93 Å (4 O), Zn at 2.00 Å (4 O), Ga at 2.29 Å (5 O)", "C_Q_MHz": {"r²SCAN": 0.296, "LAK": 0.297, "HSE06": 0.297}, "η": {"r²SCAN": 0.03, "LAK": 0.03, "HSE06": 0.03}}, {"nucleus": "¹⁷O of atom 140", "is": "a hydroxyl's O", "neighbours_(and_how_many_O_each_metal_has)": "Ga at 1.93 Å (4 O), Zn at 2.00 Å (4 O), Ga at 2.29 Å (5 O); H at 0.968 Å", "from_the_defect_Å": 0.97, "in_the_perfect_film": "Ga at 1.83 Å (4 O), Zn at 1.89 Å (4 O), Ga at 1.92 Å (5 O)", "moved_from_there_Å": 0.3, "in_the_perfect_film_in_r²SCAN": {"C_Q_MHz": 4.61, "η": 0.14}, "C_Q_MHz": {"r²SCAN": -6.61, "LAK": -6.85, "HSE06": -6.6}, "η": {"r²SCAN": 0.43, "LAK": 0.4, "HSE06": 0.44}}, {"nucleus": "⁷¹Ga of atom 35", "is": "the most changed metal within 4 Å", "neighbours": "O at 1.81, 1.82, 1.84 and 1.93 Å; nearest metal Ga at 2.90 Å", "from_the_defect_Å": 2.45, "in_the_perfect_film": "O at 1.83, 1.83, 1.85 and 1.86 Å; nearest metal Ga at 2.79 Å", "moved_from_there_Å": 0.05, "in_the_perfect_film_in_r²SCAN": {"C_Q_MHz": -19.2, "η": 0.05}, "C_Q_MHz": {"r²SCAN": 25.4, "LAK": 25.5, "HSE06": 26.3}, "η": {"r²SCAN": 0.56, "LAK": 0.56, "HSE06": 0.57}}], "other_atoms_within_4_Å": {"columns": "the atom (and its neighbours), its distance from the defect in Å, C_Q in MHz in the perfect film in r²SCAN, the same here in r²SCAN, LAK and HSE06, and η here in r²SCAN", "rows": ["Zn 67 (4 O) 2.49 19.1 -21.1 -21.5 -21.9 0.71", "Ga 45 (5 O) 2.71 13.6 -9.9 -10.0 -10.2 0.82", "O 165 (GaZn2) 2.73 3.32 3.61 3.43 3.70 0.17", "O 106 (InGa2) 2.84 5.62 5.16 4.73 5.42 0.70", "O 160 (InGa2) 2.91 5.51 5.93 5.47 6.20 0.25", "O 127 (Ga2Zn) 2.93 4.35 3.92 3.63 4.08 0.90", "O 142 (In2Zn) 3.09 3.88 3.31 3.01 3.49 0.27", "O 110 (InGaZn) 3.19 5.21 5.26 4.81 5.50 0.32", "Ga 36 (4 O) 3.40 -17.5 -19.7 -19.8 -20.5 0.31", "O 166 (Ga2Zn2) 3.41 -2.09 -1.88 -1.81 -1.97 0.37", "In 5 (5 O) 3.44 194 185 182 198 0.52", "O 156 (In2Zn2) 3.48 -1.53 -2.00 -1.89 -2.07 0.52", "Zn 53 (4 O) 3.58 43.1 40.3 41.1 40.9 0.41", "O 84 (Ga2Zn, was Ga2Zn2) 3.69 -3.29 -4.44 -4.23 -4.63 0.88", "O 146 (In2Zn) 3.70 4.34 4.37 3.95 4.65 0.18", "Ga 33 (4 O) 3.82 -23.8 -23.5 -23.9 -24.7 0.48", "Zn 64 (4 O) 3.90 -33.2 -31.5 -31.6 -33.3 0.69", "O 103 (InGa2) 3.90 -3.80 4.59 4.32 4.76 0.95", "Zn 56 (4 O) 3.96 -16.2 -17.0 -17.2 -17.9 0.61"]}, "run_times": ["r²SCAN ground state, with core levels and field gradients, in VASP, 2 runs (168 to 169 atoms): 705 to 765 s each on 16 vCPUs (AMD EPYC, Intel Xeon).", "LAK ground state, with core levels and field gradients, in VASP (169 atoms): 1,112 s on 16 vCPUs (AMD EPYC).", "HSE06 ground state, with core levels and field gradients, in VASP (169 atoms): 3,800 s on 16 vCPUs (AMD EPYC)."]}